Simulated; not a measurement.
{"formula": "Ca5MgTe6", "space_group": "C2/m", "property": "doping limits", "method": {"name": "r²SCAN+rVV10 supercells of the charged native defects, at one k-point, corrected for their size, and set against HSE06's band edges", "program": "VASP 6.6.1, with our DFT code for the band edges and the permittivity, and pydefect 0.10.1 for the correction", "known_error": "Where two crystals' limits differed by 0.75 eV or more, the one with the lower value had reached the higher measured carrier density in 26 of 26 p-type pairs, mostly against three oxides, and 36 of 47 n-type ones, and in wide gaps the limits can be too hopeful by 0.7 eV or more."}, "notes": ["The limits are from vacancies of Ca, Mg and Te; interstitial Ca, Mg and Te; the antisites Te on Ca, Te on Mg, Ca on Te and Mg on Te. Net charges are in brackets, with any spin. With its electrons paired, each is taken at its usual charges, or, if it has none, at growing charges of both signs, up to one that is too great for it, and beyond 4 only as far as its ions' full charges lead. Unpaired electrons are tried where one of those states has a level for them. A listed state needn't be the defect's stable one anywhere in the gap, and at a high charge may include carriers that the host traps beside it. The supercell has 48 atoms, and its images lie 11.8 Å apart. There, at one mean-value k-point, away from Γ, VASP relaxed 90 defect structures with PBEsol, and then, with r²SCAN+rVV10, each defect's best at each charge that it held. A relaxation stops, often at its first step in the second functional, once it is predicted to gain under 4 meV more in the first or 8 meV in the second, and that gain is counted. One that runs out of steps may have up to 50 meV left. The size correction (after Kumagai and Oba) uses a static permittivity of 13.2 to 13.5 by axis.", "A limit is the Fermi level at which the first of these native defects costs nothing, and says nothing of whether a dopant dissolves or is shallow.", "The remaining notes are on the crystal's structure and ground state.", "The gap in r²SCAN+rVV10 is typically 20 to 30% too narrow, by our tests.", "With spin–orbit coupling a gap in r²SCAN+rVV10 is usually too narrow, so it needn't be nearer the real one than the gap without."], "caution": "Some of these results are doubtful; see the notes after them.", "values": {"host_band_gap_eV": 2.37, "p_type_limit_above_valence_band_eV": -0.29, "n_type_limit_below_conduction_band_eV": 0.07, "growth_for_these_limits": "the best for each doping"}, "structure": {"cell": {"a": 7.693, "b": 13.328, "c": 7.691, "beta": 109.49}, "sites": [["Ca", "2a", 0, 0, 0], ["Ca", "4g", 0, 0.3307, 0], ["Ca", "4h", 0, 0.166, 0.5], ["Mg", "2d", 0, 0.5, 0.5], ["Te", "4i", 0.2592, 0, 0.7438], ["Te", "8j", 0.2425, 0.3384, 0.7435]], "relaxed_in": "r²SCAN+rVV10", "starting_structure": "a calculated one from the Alexandria database"}, "ground_state": {"method": "r²SCAN+rVV10", "program": "our DFT code", "energy_above_hull_meV_per_atom": 21, "magnetic_order": "none"}, "repeats": [{"of": "the study of doping limits", "report": ["With r²SCAN+rVV10, our DFT code recomputed the defects that set a limit in VASP, or come within 0.15 eV of that, on VASP's structures, with its own PAW files and elemental energies. The conditions of growth, the permittivity and HSE06's shift of the band edges weren't recomputed. Our DFT code's orbitals weren't examined, so VASP's runs decide which states count, and which of them move with a band edge. VASP's values are in brackets. Counted from its band edge into the gap, the p-type limit is −0.27 eV (−0.29) and the n-type limit is 0.05 eV (0.07)."], "run_times": {"this_calculation": ["Our DFT code, r²SCAN+rVV10 single point, 7 runs (1 k-point): from 35 s to 49 s (both of those: 49 atoms, charged cell) on 4 vCPUs (Intel Xeon), summing to 4.7 min.", "pydefect, finite-size charge corrections, 6 runs: 2 s each on 4 vCPUs (Intel Xeon), summing to 12 s.", "Our DFT code, r²SCAN+rVV10 single point with band energies (12 atoms, 4×4×4 k-mesh, bands at 4 k-points): 23 s on 4 vCPUs (Intel Xeon).", "Together these used 21 vCPU-minutes."]}}], "notes_on_the_results": {"notes": ["Aligned by the mean electrostatic potential, HSE06's valence-band top lies 0.24 eV below r²SCAN+rVV10's, and its conduction-band bottom 0.17 eV above r²SCAN+rVV10's, whose gap is 1.96 eV with the supercell's settings. These values leave out spin–orbit coupling, which narrows the ground state's gap by 0.27 eV. The chemical potentials are bounded by the crystal's competing phases, calculated in our DFT code with r²SCAN+rVV10 at 0 K. Any lower form of its own formula is ignored. These energies put the crystal 21 meV per atom above its competing phases of other formulas, which is within the functional's error, so it is taken as level with them, which narrows the chemical potentials' range or fixes them.", "p-type limit: −0.29 eV, counted from the valence-band top into the gap, and so inside the band. Only with the Fermi level there would Te on Ca (2+) and interstitial Mg (2+) cost nothing. By HSE06's edges that is too near the edge to tell whether p-type doping is hindered. This is with chemical potentials, counted from the elements at 0 K, of −3.52 eV for Ca, −1.73 eV for Mg and −0.33 eV for Te, in equilibrium with solid CaTe from the Materials Project and solid MgTe from the Materials Project.", "In that growth, with the Fermi level at the valence-band top, the formation energies, in the order in which the donors would pin it, are 0.59 eV for Te on Ca (2+), 0.59 eV for interstitial Mg (2+), 0.72 eV for interstitial Ca (2+), 0.75 eV for Te on Mg (2+), 1.04 eV for the Te vacancy (2+), 3.26 eV for Mg on Te (4+), 4.04 eV for Ca on Te (4+), 3.07 eV for Mg on Te (3+, spin 1/2), 4.29 eV for Ca on Te (3+, spin 1/2), 1.46 eV for Te on Ca (+, spin 1/2), 1.49 eV for Te on Mg (+, spin 1/2), 3.51 eV for Mg on Te (2+), 1.95 eV for interstitial Mg (+, spin 1/2), 2.30 eV for the Te vacancy (+, spin 1/2), 5.41 eV for Ca on Te (2+), 4.99 eV for Mg on Te (+, spin 1/2) and 7.04 eV for Ca on Te (+, spin 1/2). Where a defect costs more at a greater charge, by these energies it never takes that charge with the Fermi level in the gap. Te on Ca (2+) has 6 Te at 3.01 to 3.05 Å, where Ca had 6 Te at 3.14 to 3.24 Å.", "n-type limit: 0.07 eV, counted from the conduction-band bottom into the gap. With the Fermi level there, the Mg vacancy (2−) costs nothing. By HSE06's edges that is too near the edge to tell whether n-type doping is hindered. This is with chemical potentials, counted from the elements at 0 K, of −1.79 eV for Ca, 0.00 eV for Mg and −2.06 eV for Te, in equilibrium with elemental Mg, solid CaTe from the Materials Project and solid MgTe from the Materials Project.", "In that growth, with the Fermi level at the conduction-band bottom, the formation energies, in the order in which the acceptors would pin it, are −0.13 eV for the Mg vacancy (2−), −0.05 eV for the Ca vacancy (2−), 3.33 eV for Te on Ca (4−), 3.42 eV for Te on Ca (3−, spin 1/2), 5.88 eV for Mg on Te (4−), 4.58 eV for Mg on Te (3−, spin 1/2), 3.09 eV for Te on Ca (2−), 3.55 eV for Mg on Te (2−, spin 1), 4.14 eV for interstitial Te (2−), 3.31 eV for Mg on Te (−, spin 3/2), 4.25 eV for interstitial Te (−, spin 1/2) and 4.49 eV for Te on Ca (−, spin 1/2). Where a defect costs more at a greater charge, by these energies it never takes that charge with the Fermi level in the gap. Around the Mg vacancy (2−), its 6 nearest Te (at first 3.05 Å away) move about 0.15 Å outwards.", "Te on Ca (4+), Te on Ca (3+), Te on Mg (4+) and Te on Mg (3+) are left out, since each doesn't hold that charge here, and takes electrons from the valence band or from distant atoms. The Te vacancy (2−), the Te vacancy (−), Ca on Te (2−) and Ca on Te (−) are left out, since each doesn't hold that charge here, and gives electrons to the conduction band or to distant atoms. Whether a defect holds a charge was tested only in PBEsol or r²SCAN, so a state that is left out might be held with the Fermi level between r²SCAN's band edge and HSE06's. Both limits lie beyond r²SCAN's own band edges, so such a state could pin the Fermi level sooner. A hole or an electron in a wide orbital that is made of a band's own states is taken to move with that band's edge from r²SCAN to HSE06. The formation energies above include that change, which is 0.67 eV for Mg on Te (4−) and 0.34 eV for Mg on Te (3−, spin 1/2)."]}, "run_times": {"this_property": ["Our DFT code, r²SCAN single point, 2 runs (12 atoms): 12 s (3×3×3 k-mesh) and 20 s (5×5×5 k-mesh) on 4 vCPUs (AMD EPYC).", "Our DFT code, r²SCAN single point with band energies (12 atoms, 3×3×3 k-mesh, bands at 73 k-points): 13 s on 16 vCPUs (AMD EPYC).", "Our DFT code, r²SCAN single point with band energies, 2 runs (12 atoms, 3×3×3 k-mesh): 17 s (bands at 23 k-points) and 18 s (bands at 32 k-points) on 4 vCPUs (AMD EPYC).", "Our DFT code, HSE06 single point with band energies, 2 runs (12 atoms, 3×3×3 k-mesh): 82 s (bands at 1 k-point) and 2.7 min (bands at 3 k-points) on 16 vCPUs (AMD EPYC).", "Our DFT code, r²SCAN single point with band energies (12 atoms, 4×4×4 k-mesh, bands at 4 k-points): 11 s on 4 vCPUs (AMD EPYC).", "Our DFT code, r²SCAN DFPT Γ-point phonons, permittivity and Born charges with their ground state (12 atoms, 36 k-points, further k-points of its own for the field's response): 73 s on 16 vCPUs (AMD EPYC).", "pydefect, finite-size charge corrections, 121 runs: 2 to 3 s each on 4 vCPUs (AMD EPYC), summing to 4.5 min.", "Its runs, timed or not, include those on the perfect crystal, and any on an element, but not those behind its hull of competing phases."]}}